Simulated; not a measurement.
{"formula": "NaNi(SO4)F", "space_group": "C2/c", "property": "band gap", "method": {"name": "HSE06, without phonons or spin–orbit coupling", "program": "dft", "known_error": "In our tests on 44 magnetic insulators of 3d metals, HSE06 missed the measured gap, mostly an edge of absorption, by 0.7 eV on average, and was usually too wide."}, "notes": ["Whether the gap is direct is judged in the zone of the magnetic cell, which is twice as large as the crystal's primitive cell and folds its bands.", "Excitations within a partly filled d shell can absorb light far below this gap.", "The remaining notes are on the crystal's structure and ground state.", "r²SCAN+U can choose the wrong magnetic order, or give one to a crystal that really has none."], "structure": {"cell": {"a": 6.593, "b": 8.536, "c": 7.094, "beta": 114.74}, "sites": [["Na", "4e", 0, 0.3365, 0.25], ["Ni", "4a", 0, 0, 0], ["S", "4e", 0, 0.6824, 0.25], ["O", "8f", 0.1068, 0.2186, 0.6447], ["O", "8f", 0.1682, 0.4206, 0.906], ["F", "4e", 0, 0.0864, 0.25]], "relaxed_in": "r²SCAN+U (U = 2.4 eV on Ni)", "starting_structure": "a calculated one from the Materials Cloud three-dimensional crystals database, as copied in the data set Massive Atomic Diversity"}, "values": {"band_gap_eV": 5.76, "gap_type": "indirect", "least_direct_gap_eV": 5.79, "sizes_of_the_largest_moments_within_atomic_spheres_μB": {"Ni": 1.73}}, "ground_state": {"method": "r²SCAN+U", "program": "dft", "energy_above_hull_meV_per_atom": 0, "band_gap_eV": 4.52, "magnetic_order": "antiferromagnetic"}, "run_times": {"this_property": ["HSE06 single point with band energies (32 atoms, 20 k-points, bands at 8 k-points, spin-polarised): 71 s on 16 vCPUs (AMD EPYC)."]}}